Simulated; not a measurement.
{"formula": "Li13Cd3", "space_group": "Amm2", "property": "electric field gradients and quadrupole couplings", "method": {"name": "r²SCAN", "program": "dft", "known_error": "In our tests on 74 crystals, 83 quadrupole couplings of various elements lay typically 10% from the measured ones, and within 25% four times in five, though small ones can be far off."}, "notes": ["The gradients are for atoms at rest. Vzz is the tensor's principal value of largest size. A coupling is the size of eQVzz/h, for the isotope's tabulated quadrupole moment Q (Stone, IAEA, INDC(NDS)-0833, 2021). A site's number counts its element's sites in the structure's order."], "caution": "Some of these results are doubtful; see the notes after them.", "structure": {"cell": {"a": 8.785, "b": 7.974, "c": 8.676}, "sites": [["Li", "2a", 0, 0, 0], ["Li", "2a", 0, 0, 0.4707], ["Li", "2b", 0.5, 0, 0.4727], ["Li", "4c", 0.2579, 0, 0.7428], ["Li", "4d", 0, 0.2496, 0.2352], ["Li", "4e", 0.5, 0.2437, 0.235], ["Li", "8f", 0.2561, 0.2494, 0.9856], ["Cd", "2b", 0.5, 0, 0.9841], ["Cd", "4c", 0.2483, 0, 0.2351]], "relaxed_in": "r²SCAN", "starting_structure": "a calculated one from the Alexandria database"}, "values": {"sites": {"Li1": {"Vzz_1e21_V_per_m2": 0.03}, "Li2": {"Vzz_1e21_V_per_m2": 0.04, "asymmetry": 0.39, "Vzz_axis": "along b", "isotope": "7Li", "quadrupole_coupling_size_MHz": 0.043, "highest_NQR_line_MHz": 0.022}, "Li3": {"Vzz_1e21_V_per_m2": 0.03}, "Li4": {"Vzz_1e21_V_per_m2": -0.05, "asymmetry": 0.07, "Vzz_axis": "at 72° to its shortest bond (to Li)", "isotope": "7Li", "quadrupole_coupling_size_MHz": 0.045, "highest_NQR_line_MHz": 0.023}, "Li5": {"Vzz_1e21_V_per_m2": 0.05, "asymmetry": 0.69, "Vzz_axis": "along c", "isotope": "7Li", "quadrupole_coupling_size_MHz": 0.045, "highest_NQR_line_MHz": 0.024}, "Li6": {"Vzz_1e21_V_per_m2": -0.06, "asymmetry": 0.73, "Vzz_axis": "towards a neighbouring Cd", "isotope": "7Li", "quadrupole_coupling_size_MHz": 0.057, "highest_NQR_line_MHz": 0.031}, "Li7": {"Vzz_1e21_V_per_m2": -0.07, "asymmetry": 0.81, "Vzz_axis": "towards a neighbouring Cd", "isotope": "7Li", "quadrupole_coupling_size_MHz": 0.067, "highest_NQR_line_MHz": 0.037}, "Cd1": {"Vzz_1e21_V_per_m2": null}, "Cd2": {"Vzz_1e21_V_per_m2": 2.04, "asymmetry": 0.18}}}, "ground_state": {"method": "r²SCAN", "program": "dft", "energy_above_hull_meV_per_atom": 12, "magnetic_order": "none"}, "notes_on_the_results": {"notes": ["In 10²¹ V/m², Vzz comes out as +0.71 (asymmetry 0.54) at Cd1. That isn't given as a value, since it changes much with the k-points.", "At Cd2, a coarser mesh of k-points may change the gradient by up to a quarter, or by 0.04 × 10²¹ V/m² where it is small.", "At Li1 the asymmetry comes out as 0.20, with Vzz along b, and 7Li's coupling and highest NQR line as 0.03 and 0.015 MHz. Only Vzz is given as a value, and it shows only that the gradient is near zero, since in a metal so small a one may be mostly the k-mesh's noise.", "At Li3 the asymmetry comes out as 0.96, with Vzz along b, and 7Li's coupling and highest NQR line as 0.031 and 0.018 MHz. Only Vzz is given as a value, and it shows only that the gradient is near zero, since in a metal so small a one may be mostly the k-mesh's noise.", "Where the asymmetry is near 1, Vzz's sign and axis say little."]}, "run_times": {"this_property": ["r²SCAN single point with electric field gradients, 2 runs (16 atoms): 16 s (294 k-points) and 25 s (640 k-points) on 16 vCPUs (Intel Xeon)."]}}